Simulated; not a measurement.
{"formula": "La2YMgCo", "space_group": "P4/mmm", "property": "optical response and colour of a metal", "method": {"name": "r²SCAN", "program": "dft", "known_error": "In our tests on 21 metals, its reflectance near 633 nm missed the measured one by 4 percentage points in the median, but by 19 to 28 in copper, TiN and AuAl₂, and in an earlier test by 38 in VN."}, "notes": ["The spectrum is that of independent particles, without local fields or spin–orbit coupling. The free electrons' damping isn't calculated, but taken as 0.1 eV. The transitions between bands are smeared by 0.1 eV, and their lifetimes, which would smooth peaks and dips, are left out.", "A reflectance is a flat surface's at normal incidence, and the colour is that of its mirror reflection in daylight. They and ε are means over polarisations. The film is free-standing and has that mean ε, and the sunlight is AM1.5G. The sphere is far smaller than the wavelength, and a value for a range is a mean over photon energy. The dip is the lowest clear local minimum from 390 to 750 nm, and its place is only rough.", "r²SCAN misplaces the f levels of La, so the transitions from or to them are unreliable.", "The lowest plasmon is taken as the first energy at which ε₁ rises through zero with an ε₂ under 2, or under 5 if that zero is sharp. The strongest peak of energy loss can lie far higher. Over 8 eV ε₁ often grazes zero, so the plasmon can be many eV wide, and another zero could have counted. Its energy hasn't been tested against measurement.", "The remaining notes are on the crystal's structure and ground state.", "r²SCAN puts the magnetic metals Cr, Fe and Co too low in energy beside many of their compounds, so one that has been made can seem unstable, most of all where that element is among its competing phases."], "structure": {"cell": {"a": 5.191, "c": 5.597}, "sites": [["La", "2e", 0, 0.5, 0.5], ["Y", "1a", 0, 0, 0], ["Mg", "1c", 0.5, 0.5, 0], ["Co", "1b", 0, 0, 0.5]], "relaxed_in": "r²SCAN", "starting_structure": "a calculated one from the Alexandria database"}, "values": {"unscreened_plasma_energy_of_free_electrons_eV": 3.57, "polarisation_of_plasmon_and_onset": "none, as they are those of the mean ε", "lowest_plasmon_eV": 10.67, "interband_onset_eV": null, "reflectance_percent": {"450 nm": 50, "550 nm": 52, "633 nm": 58, "650 nm": 59}, "permittivity_at_633_nm": {"ε1": -6.0, "ε2": 15}, "dip_in_reflectance": {"wavelength_nm": 420, "reflectance_percent": 46}, "interband_ε2": {"0.5 eV": 74, "0.75 eV": 66, "1 eV": 35, "1.25 eV": 23, "1.5 eV": 19, "2 eV": 14, "3 eV": 10, "5 eV": 4.4}, "plasmonic_quality_−ε1/ε2_at_633_nm": 0.41, "colour_CIELAB": {"L*": 78, "a*": 2, "b*": 4, "C*": 4}, "sunlight_absorbed_by_an_opaque_piece_percent": 38, "daylight_through_a_10_nm_film_percent": 32, "width_of_hyperbolic_range_eV": 0.0, "absorption_of_a_small_sphere_in_water_um2_per_um3": {"400 to 700 nm": 22, "700 to 1350 nm": 6.0}, "mean_interband_ε2_from_800_to_2500_nm": 41}, "ground_state": {"method": "r²SCAN", "program": "dft", "energy_above_hull_meV_per_atom": 81, "magnetic_order": "none"}, "notes_on_the_results": {"notes": ["With the transitions between bands, the lowest plasmon lies at 10.67 eV, where the mean ε₁ rises through zero and ε₂, with the free electrons' part, is 0.43.", "The mean ε₂ of the transitions between bands is already over 1 at 0.3 eV, the lowest energy that is looked at, so no onset is given. A clear window, in which it stays under 1 just above the plasmon, is looked for only where the plasmon lies under 5 eV.", "At 633 nm, depending on the polarisation, it reflects 61% across c and 52% along c, a contrast of 9 points.", "The absorption of a small sphere of it in water has no strong, clear peak between 0.5 and 5 eV, but rises to 117 μm² per μm³ by 5 eV. The sphere's plasmon needs ε₁ near −3.5 and a small ε₂."]}, "run_times": {"this_property": ["r²SCAN single point with independent-particle optics (5 atoms, 392 k-points, 196-point k-mesh for the optics, 108 bands, k·p interpolation between the k-points): 47 s on 4 vCPUs (AMD EPYC)."]}}